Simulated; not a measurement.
{"formula": "CaMg2Pt", "space_group": "Pnma", "property": "relaxed structure and formation energy", "method": {"name": "r²SCAN", "program": "our DFT code", "known_error": "On alloys and other crystals with few anions or none in our tests, it missed measured formation enthalpies by 0.05 eV per atom and volumes by 1.5% on average. Its competing phases and elements may have used one too. Put on one zero, their energies agreed within 0.13 meV per atom in nine of ten, but about one magnetic run in fifty ended in another state."}, "notes": ["A learned potential took the relaxation's first steps, and DFT finished it. No distortion of lower symmetry was looked for, except any that an order of spins or orbitals brings, so the crystal may be unstable against one.", "The values with spin–orbit coupling rest on a further run, with no atom moved. All the others leave it out. In our tests on six compounds, our DFT code and VASP differed by 0.01 eV per atom on average in the coupling's effect on the formation energy.", "The hull is built from a list of measured and predicted phases of these elements, in the same method. Most of those were relaxed by a learned potential and then loosely by DFT, which in a few left the potential's cell as it was.", "In our tests the cohesive energies of 22 transition metals missed by 0.4 eV per atom on average, and a compound carries its elements' errors in proportion.", "The states at the Fermi level are averaged over about 0.1 eV.", "The formation energy is relative to fcc Ca, hcp Mg and fcc Pt."], "structure": {"cell": {"a": 7.917, "b": 7.94, "c": 5.665}, "sites": [["Ca", "4c", 0.0329, 0.25, 0.0964], ["Mg", "8d", 0.165, 0.0576, 0.6036], ["Pt", "4c", 0.3737, 0.25, 0.8871]], "relaxed_in": "r²SCAN", "before_relaxation": {"source": "a calculated one from the Materials Cloud three-dimensional crystals database, as copied in the data set Massive Atomic Diversity", "space_group": "Pnma", "cell": {"a": 7.845, "b": 7.965, "c": 5.595}, "sites": [["Ca", "4c", 0.0319, 0.25, 0.0971], ["Mg", "8d", 0.1662, 0.0575, 0.605], ["Pt", "4c", 0.374, 0.25, 0.8909]]}}, "values": {"formation_energy_eV_per_atom": -0.683, "energy_above_hull_meV_per_atom": 0, "cohesive_energy_eV_per_atom": 3.48, "band_gap_eV": 0.0, "states_at_fermi_level_per_eV_per_atom": 0.52, "unenhanced_sommerfeld_coefficient_mJ_per_K2_per_mol_of_atoms": 1.24, "density_g_per_cm3": 5.29, "volume_Å3_per_atom": 22.26, "magnetic_order": "none", "formation_energy_with_spin_orbit_eV_per_atom": -0.665, "band_gap_with_spin_orbit_eV": 0.0, "states_at_fermi_level_with_spin_orbit_per_eV_per_atom": 0.53, "dimensions_of_bonding": 3, "is_polar": false, "nearest_neighbours_Å": {"Mg–Pt": 2.75, "Ca–Pt": 2.95}, "neighbours": {"Ca": "3 Pt (1 at 2.95, 1 at 3.01 and 1 at 3.19 Å) and 10 Mg at 3.35 to 3.48 Å", "Mg": "3 Pt (1 at 2.75, 1 at 2.76 and 1 at 2.77 Å), 4 Mg (1 at 3.01, 1 at 3.05 and 2 at 3.27 Å) and 5 Ca at 3.35 to 3.48 Å [distorted anticuboctahedron]", "Pt": "6 Mg (2 at 2.75, 2 at 2.76 and 2 at 2.77 Å) and 3 Ca (1 at 2.95, 1 at 3.01 and 1 at 3.19 Å)"}, "lowest_mixture_of_other_formulas": [{"formula": "CaMgPt", "space_group": "Pnma", "share_of_atoms": 0.562, "formation_energy_eV_per_atom": -0.872, "structure_is_by_analogy": true}, {"formula": "Mg3Pt", "space_group": "P6_3cm", "share_of_atoms": 0.25, "formation_energy_eV_per_atom": -0.62, "structure_is_from": "the Materials Project"}, {"formula": "CaMg2", "space_group": "P6_3/mmc", "share_of_atoms": 0.188, "formation_energy_eV_per_atom": -0.131, "structure_is_from": "the Materials Project"}], "energy_above_that_mixture_meV_per_atom": -13}, "notes_on_the_results": {"notes": ["Another structure of this formula, one from OQMD in space group Cmcm, lies 5 meV per atom above the crystal, which counts as a tie, and its volume is about 2% larger.", "The relaxed crystal is itself among the listed phases, one built by analogy with a form of CaPdCd₂.", "No moments survive from a start with parallel spins."]}, "run_times": {"relaxation_and_ground_state": ["Our DFT code, r²SCAN single point, 2 runs (16 atoms): 14 s (96 k-points, light settings) and 34 s (24 k-points, spin-polarised) on 4 vCPUs (AMD EPYC).", "Our DFT code, r²SCAN single point, 2 runs (16 atoms): 9 s (96 k-points, spin-polarised, light settings) and 11 s (250 k-points) on 16 vCPUs (AMD EPYC).", "Our DFT code, r²SCAN relaxation, 2 runs (16 atoms, 4 steps): 8 s (120 k-points) and 16 s (250 k-points) on 16 vCPUs (AMD EPYC).", "Our DFT code, r²SCAN single point with band energies (16 atoms, 128 k-points, bands at 142 k-points): 19 s on 16 vCPUs (AMD EPYC).", "Our DFT code, r²SCAN single point with density of states (16 atoms, 54 k-points, 432-point k-mesh for the density of states): 11 s on 16 vCPUs (AMD EPYC).", "Our DFT code, r²SCAN+SOC single point with density of states (16 atoms, 54 k-points, 432-point k-mesh for the density of states): 44 s on 16 vCPUs (AMD EPYC).", "Together these used 35 vCPU-minutes."]}}